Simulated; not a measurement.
{"reaction": "[Cu(H₂O)₆]²⁺ + S₂O₃²⁻ ⇌ [Cu(S₂O₃)(H₂O)₃] + 3 H₂O", "what": "Binding of S₂O₃²⁻, to give Cu(II) with 1 × thiosulfate, at a net charge of 0", "ligand": {"name": "thiosulfate", "as_a_neutral_molecule": "H₂S₂O₃", "SMILES_without_its_movable_protons,_and_with_its_donors_numbered": "[S-:1]S([O-:2])(=[O:3])=[O:4]"}, "about": "An equilibrium in water at 25 °C and infinite dilution, of the sort that decides what wet etches, cleans and polishes dissolve and keep in solution. A complex here has one central atom, and is given in its lowest form found, with whatever number of bound waters that has. Ions and ligands are crossed to fill series, so many of these species would really precipitate, polymerise or react further, or form too slowly to be seen, and none of that is considered.", "series": ["Binding of S₂O₃²⁻, to give M(II) with 1 × thiosulfate, at a net charge of 0", "Binding of L, with a charge of −2, to give Cu(II) with 1 × L, at a net charge of 0", "Binding of S₂O₃²⁻, to give Cu(II) with n × thiosulfate, at a net charge of +2 − 2n"], "method": {"solvent": "There are two models of the water, both inside a continuum. The fuller one gives each solute 12 explicit outer waters, beyond any that are bound to its centre. The other has no outer waters. The continuum has no hydrogen bonds, and hydrates small or highly charged ions too weakly, so without outer waters a reaction that neutralises charge is often too favourable by many powers of ten.", "structures": "The learned potential OrbMol-v2, with a cheap continuum and corrections from DFT, searched the number of bound waters, the donors, the protons' places, the shape and the conformation. The lowest forms were then relaxed in B3LYP-D4 by PySCF, in C-PCM water with SMD's radii, with def2-SVP on H to F, def2-TZVP on heavier atoms (less the main groups' f functions), and diffuse functions on N, chalcogens and halogens. They were ranked by their free energy in ωB97M-V, the main method, less 8 kJ/mol for each bound water, which is our estimate of its gain from outer waters. The lowest was given outer waters, as were any close second and any likely form with one or two more bound waters, which may last only among outer ones. The lowest of those was then taken, by that method and the potential's vibrations, or by DFT's own where those were in doubt. It's used in every method. The model with no outer waters uses the form from which that cluster was begun, which needn't be its own lowest. Except under its clusters, a species is described below as it is with no outer waters.", "outer_waters": "The learned potential searched about 250 arrangements of the outer waters on that form, and B3LYP-D4 relaxed the whole of the likeliest cluster in which the solute keeps its protons and ligands. Its vibrations are from one-sided differences of DFT's forces, less the potential's estimate of their anharmonic error. A solute X has the chemical potential of X(H₂O)₁₂, less that of (H₂O)₁₂ at a twelfth of the liquid's concentration. One minimum so stands for the liquid's many arrangements. Bound waters may come off as it relaxes, which leaves more than 12 outer ones, and those further ones are subtracted at water's own chemical potential. The solute's conformation isn't searched again among the waters, so it may keep an inner hydrogen bond that they would really open. A free ligand, or an ion with only water's ligands, usually has the mean of two or three independent searches. Any CCSD(T) value with outer waters is ωB97M-V's, plus what CCSD(T) changes in the reaction without them, in which each proton is for this counted as H₃O⁺ less H₂O. There is none if a species has another form among the waters.", "free_energies": "All methods share the terms for nuclear motion: a rigid rotor with B3LYP-D4's unscaled harmonic vibrations, from differences of its forces, with Grimme's free-rotor entropy for modes under about 100 cm⁻¹. Small imaginary wavenumbers, which waters' nearly free turns often give, count as real. The terms include the spin's multiplicity and the symmetry number, which for a complex and its clusters is that of its donors on the nearest ideal polyhedron, halved if it's chiral and its ligand isn't. A linear complex has the whole molecule's, if that is larger. Other forms, conformers and orbital degeneracy aren't counted. Solutes are at 1 mol/L, and water is the pure liquid.", "energies": "Final energies are single points by PySCF, in the def2-TZVPD basis with density fitting, in SMD's continuum of water at 25 °C, with SMD18's radii for Br and I and at least 2 Å for each metal. Elements past Kr have def2's scalar-relativistic core potentials, and there is no other relativity, no spin–orbit coupling and no counterpoise correction. The second continuum is C-PCM, with 1.2 times the van der Waals radii (1.32 Å for H, and at least 2.4 Å for metals) and no surface tensions. The values in a vacuum are on the same structures. There most ions with two or more negative charges don't bind their last electrons, which only the basis holds in. Open shells are unrestricted. Several fillings of the centre's open shell were tried where its levels lie close.", "water": "With outer waters, a water molecule's chemical potential is the step from (H₂O)₁₂ to (H₂O)₁₃, by the means of about 16 searches of each. Without them, it's that of one molecule in the continuum, at 55.34 mol/L.", "properties": "Charges, spins and Wiberg's bond orders are of ωB97M-V's orbitals in SMD, in intrinsic atomic orbitals that are built on the free atoms' Hartree–Fock orbitals. The frontier levels are that calculation's too, where the lowest empty one is often a diffuse state, and the dipole is about the centre of mass.", "tests": "Of 464 species that were searched again with twice the starts, 13 came out over 14 kJ/mol lower with outer waters, which is 2.5 powers of ten in a constant, and 13 as much higher. The largest fall was 25 kJ/mol. Of 925 searches of outer waters on ions that had several, 1 ended over 25 kJ/mol above their middle one, or the lower of two. Such a stray is left out, but wouldn't be noticed in a complex with a ligand, which nearly always has only one. In 189 reactions with no outer waters, ωB97M-V/def2-QZVPPD was 2.9 kJ/mol from the main method on average (4.2% of their free energies' mean size). In 189 reactions with no outer waters, ωB97M-V by Psi4 was 0.9 kJ/mol from the main method on average (1.3% of their free energies' mean size).", "runs": "The runs below include those on rival forms, whose warnings needn't apply to the forms that are used."}, "results": [{"model": "with 12 outer waters", "equation": "[Cu(H₂O)₆]²⁺ + S₂O₃²⁻ ⇌ [Cu(S₂O₃)(H₂O)₃] + 3 H₂O", "known_error": "Against 553 binding constants that were measured, or follow from measured constants, ωB97M-V's values with 12 outer waters were 2.5 powers of ten off on average (50% of their mean size), with a mean error of +1.8. The other methods' average misses were: PBE0-D3(BJ) 3.3, r²SCAN-D4 2.9, CCSD(T) 2.5 (on 131). Between like-charged cases that differ only in the ion or the ligand, the 2741 changes were off by 67% of their measured mean size, and 92% of the 1754 of a power of ten or more had the right sign. Within one oxidation state, the 2708 changes were off by 67% of their measured mean size, and 92% of the 1736 of a power of ten or more had the right sign. The check of ωB97M-V, whose marks were 2 powers of ten, 50% and 85%, was missed. For the 270 with a ligand that we class, like this one, as binding by one donor, the mean error was +0.3, with a standard deviation of 1.9. For the 77 with this case's charges, the mean error was +2.1, with a standard deviation of 2.1. For the 59 with this ion, the mean error was +2.8, with a standard deviation of 2.0. For the 2 with this ligand, the mean error was +0.8.", "scatter": "Independent searches of one solute's outer waters scatter by about 6 kJ/mol, which here is a standard deviation of about 1.3 in the value.", "log₁₀ K of binding": {"ωB97M-V": 8.3, "PBE0-D3(BJ)": 12.6, "r²SCAN-D4": 12.4}, "agreement": "The 3 methods agree in sign, and span 4.3, or 52% of ωB97M-V's value. They share the structures and the model of the water, whose errors aren't in that spread."}, {"model": "with no outer waters", "equation": "[Cu(H₂O)₆]²⁺ + S₂O₃²⁻ ⇌ [Cu(S₂O₃)(H₂O)₃] + 3 H₂O", "known_error": "Against 553 binding constants that were measured, or follow from measured constants, ωB97M-V's values with no outer waters were 9.3 powers of ten off on average (185% of their mean size), with a mean error of +9.3. The other methods' average misses were: PBE0-D3(BJ) 10.0, r²SCAN-D4 10.1, LC-ωPBE-D3(BJ) 10.4, CCSD(T) 9.1 (on 188). Between like-charged cases that differ only in the ion or the ligand, the 2741 changes were off by 121% of their measured mean size, and 93% of the 1754 of a power of ten or more had the right sign. Within one oxidation state, the 2708 changes were off by 120% of their measured mean size, and 93% of the 1736 of a power of ten or more had the right sign. The check of ωB97M-V, whose marks were 2 powers of ten, 50% and 85%, was missed. For the 270 with a ligand that we class, like this one, as binding by one donor, the mean error was +6.9, with a standard deviation of 5.1. For the 77 with this case's charges, the mean error was +10.2, with a standard deviation of 3.4. For the 59 with this ion, the mean error was +9.6, with a standard deviation of 5.4. For the 2 with this ligand, the mean error was +6.5.", "log₁₀ K of binding": {"ωB97M-V": 17.5, "PBE0-D3(BJ)": 20.1, "r²SCAN-D4": 21.4, "LC-ωPBE-D3(BJ)": 21.4}, "agreement": "The 4 methods agree in sign, and span 3.9, or 22% of ωB97M-V's value. They share the structures and the model of the water, whose errors aren't in that spread.", "in_another_continuum": {"ωB97M-V in C-PCM": 19.6}}], "free_energy's_parts_kJ_per_mol": {"ωB97M-V energy in a vacuum": -1538.5, "ωB97M-V SMD solvation": 1487.3, "B3LYP-D4 nuclear motion, with spin and symmetry": -48.8, "total with no outer waters": -100.0, "ωB97M-V change to the model with outer waters": 52.7, "total with 12 outer waters": -47.3}, "species": [{"species": "[Cu(H₂O)₆]²⁺", "spin": "doublet", "spins_tried": ["doublet"], "ωB97M-V_⟨S²⟩": 0.751, "coordination_number": 6, "shape": "octahedral", "bonds_to_the_centre": [{"donor": "H₂O", "B3LYP-D4_lengths_Å": [2.022, 2.025, 2.027, 2.028, 2.302, 2.309], "ωB97M-V_bond_orders": [0.18, 0.18, 0.18, 0.18, 0.07, 0.07]}], "ωB97M-V_charges_e": {"Cu": 1.49, "H₂O, on average": 0.09}, "ωB97M-V_spin_on_the_centre": 0.81, "most_positive_proton": {"on": "O", "ωB97M-V_charge_e": 0.442, "B3LYP-D4_bond_length_Å": 0.973}, "ωB97M-V_levels_eV": {"highest filled": -11.1, "lowest empty": -1.126}, "ωB97M-V_dipole_D": 3.8, "ωB97M-V_SMD_solvation_energy_kJ_per_mol": -919.8, "B3LYP-D4_zero_point_energy_kJ_per_mol": 385.2, "B3LYP-D4_symmetric_stretch_of_the_bonds_to_the_centre_cm⁻¹": 373, "symmetry_number": 24, "searched": {"relaxations by the learned potential": 264, "constitutions ranked by DFT": 8, "forms that DFT began to relax": 6}, "other_forms": [{"form": "[Cu(H₂O)₅]²⁺", "spin": "doublet", "shape": "square pyramidal", "donors": {"H₂O": 5}, "free_energy_above_it_with_no_outer_waters_kJ_per_mol": {"ωB97M-V": 5.5, "PBE0-D3(BJ)": 2.9, "r²SCAN-D4": 5.8, "LC-ωPBE-D3(BJ)": -0.2}}, {"form": "[Cu(H₂O)₄]²⁺", "spin": "doublet", "shape": "square planar", "donors": {"H₂O": 4}, "free_energy_above_it_with_no_outer_waters_kJ_per_mol": {"ωB97M-V": 33.1, "PBE0-D3(BJ)": 29.0, "r²SCAN-D4": 35.6, "LC-ωPBE-D3(BJ)": 23.6}}], "its_clusters_with_outer_waters": [{"hydrogen_bonds_given_to_the_outer_waters": 12, "hydrogen_bonds_taken_from_them": 5, "ωB97M-V_charge_on_them_e": 0.58, "B3LYP-D4_bonds_to_the_centre_Å": {"H₂O": [2.018, 2.023, 2.03, 2.035, 2.403, 2.435]}, "ωB97M-V_chemical_potential_less_that_with_no_outer_waters_kJ_per_mol": -25.5}, {"hydrogen_bonds_given_to_the_outer_waters": 12, "hydrogen_bonds_taken_from_them": 4, "ωB97M-V_charge_on_them_e": 0.6, "B3LYP-D4_bonds_to_the_centre_Å": {"H₂O": [1.963, 1.994, 2.066, 2.082, 2.33, 2.508]}, "ωB97M-V_chemical_potential_less_that_with_no_outer_waters_kJ_per_mol": -27.8}, {"hydrogen_bonds_given_to_the_outer_waters": 12, "hydrogen_bonds_taken_from_them": 4, "ωB97M-V_charge_on_them_e": 0.62, "B3LYP-D4_bonds_to_the_centre_Å": {"H₂O": [2.004, 2.019, 2.022, 2.033, 2.425, 2.428]}, "ωB97M-V_chemical_potential_less_that_with_no_outer_waters_kJ_per_mol": -25.9}]}, {"species": "S₂O₃²⁻", "spin": "singlet", "ωB97M-V_most_negative_donor's_charge_e": -1.11, "ωB97M-V_levels_eV": {"highest filled": -7.742, "lowest empty": 0.965}, "ωB97M-V_dipole_D": 1.03, "ωB97M-V_SMD_solvation_energy_kJ_per_mol": -891.0, "B3LYP-D4_zero_point_energy_kJ_per_mol": 34.1, "symmetry_number": 3, "searched": {"relaxations by the learned potential": 176, "constitutions ranked by DFT": 1, "forms that DFT began to relax": 2}, "its_clusters_with_outer_waters": [{"hydrogen_bonds_given_to_the_outer_waters": 0, "hydrogen_bonds_taken_from_them": 8, "ωB97M-V_charge_on_them_e": -0.5, "ωB97M-V_chemical_potential_less_that_with_no_outer_waters_kJ_per_mol": -19.9}, {"hydrogen_bonds_given_to_the_outer_waters": 0, "hydrogen_bonds_taken_from_them": 8, "ωB97M-V_charge_on_them_e": -0.51, "ωB97M-V_chemical_potential_less_that_with_no_outer_waters_kJ_per_mol": -18.9}, {"hydrogen_bonds_given_to_the_outer_waters": 0, "hydrogen_bonds_taken_from_them": 8, "ωB97M-V_charge_on_them_e": -0.51, "ωB97M-V_chemical_potential_less_that_with_no_outer_waters_kJ_per_mol": -23.4}]}, {"species": "[Cu(S₂O₃)(H₂O)₃]", "spin": "doublet", "spins_tried": ["doublet"], "ωB97M-V_⟨S²⟩": 0.754, "coordination_number": 5, "shape": "square pyramidal", "opposite_each_other": ["H₂O and S of S₂O₃", "H₂O and sulfuryl O of S₂O₃"], "bonds_to_the_centre": [{"donor": "sulfuryl O of S₂O₃", "B3LYP-D4_lengths_Å": [2.007], "ωB97M-V_bond_orders": [0.23]}, {"donor": "S of S₂O₃", "B3LYP-D4_lengths_Å": [2.324], "ωB97M-V_bond_orders": [0.43]}, {"donor": "H₂O", "B3LYP-D4_lengths_Å": [2.032, 2.063, 2.286], "ωB97M-V_bond_orders": [0.16, 0.13, 0.07]}], "ωB97M-V_charges_e": {"Cu": 1.29, "S₂O₃": -1.51, "H₂O, on average": 0.07}, "ωB97M-V_spin_on_the_centre": 0.65, "most_positive_proton": {"on": "O", "ωB97M-V_charge_e": 0.442, "B3LYP-D4_bond_length_Å": 0.972}, "ωB97M-V_levels_eV": {"highest filled": -9.052, "lowest empty": -1.122}, "ωB97M-V_dipole_D": 21.37, "ωB97M-V_SMD_solvation_energy_kJ_per_mol": -231.1, "B3LYP-D4_zero_point_energy_kJ_per_mol": 231.4, "symmetry_number": 0.5, "searched": {"relaxations by the learned potential": 220, "constitutions ranked by DFT": 32, "forms that DFT began to relax": 9}, "other_forms": [{"form": "[Cu(S₂O₃)(H₂O)₅]", "spin": "doublet", "shape": "octahedral", "donors": {"S of S₂O₃": 1, "H₂O": 5}, "free_energy_above_it_with_no_outer_waters_kJ_per_mol": {"ωB97M-V": 20.7, "PBE0-D3(BJ)": 19.9, "r²SCAN-D4": 16.0, "LC-ωPBE-D3(BJ)": 28.0}}, {"form": "[Cu(S₂O₃)(H₂O)₂]", "spin": "doublet", "shape": "square planar", "donors": {"S of S₂O₃": 1, "sulfuryl O of S₂O₃": 1, "H₂O": 2}, "free_energy_above_it_with_no_outer_waters_kJ_per_mol": {"ωB97M-V": 8.9, "PBE0-D3(BJ)": 6.4, "r²SCAN-D4": 9.5, "LC-ωPBE-D3(BJ)": 5.0}}], "B3LYP-D4_harmonic_wavenumbers_cm⁻¹": "15 38 49 64 88 92 119 131 158 176 206 215 236 277 335 358 364 367 430 456 460 481 484 518 611 626 668 901 1102 1195 1580 1584 1605 3735 3744 3758 3806 3818 3833", "B3LYP-D4_atoms_Å": "Cu 0.000 0.000 0.000; S -0.223 -2.097 0.977; S 0.564 -2.596 -0.871; O -0.362 -3.436 -1.620; O 1.894 -3.175 -0.732; O 0.640 -1.201 -1.475; O 2.063 0.776 0.604; O -0.293 1.549 -1.331; O -0.971 1.082 1.419; H 2.346 0.392 1.449; H 2.730 0.475 -0.034; H 0.252 1.471 -2.132; H -0.105 2.433 -0.975; H -0.784 0.832 2.339; H -0.782 2.035 1.368", "forms_compared_with_outer_waters": {"about": "Each is from its own search, and as DFT left it. Their free energies are by ωB97M-V and the learned potential's vibrations, and are unsure by about 10 kJ/mol. ", "forms": [{"form": "[Cu(S₂O₃)(H₂O)₃]", "spin": "doublet", "shape": "square pyramidal", "donors": {"S of S₂O₃": 1, "sulfuryl O of S₂O₃": 1, "H₂O": 3}, "free_energy_kJ_per_mol": 0}, {"form": "[Cu(S₂O₃)(H₂O)₅]", "spin": "doublet", "shape": "octahedral", "donors": {"S of S₂O₃": 1, "H₂O": 5}, "free_energy_kJ_per_mol": 21}]}, "its_clusters_with_outer_waters": [{"hydrogen_bonds_given_to_the_outer_waters": 6, "hydrogen_bonds_taken_from_them": 6, "ωB97M-V_charge_on_them_e": 0.17, "B3LYP-D4_bonds_to_the_centre_Å": {"sulfuryl O of S₂O₃": [2.025], "S of S₂O₃": [2.355], "H₂O": [2.001, 2.059, 2.257]}, "ωB97M-V_chemical_potential_less_that_with_no_outer_waters_kJ_per_mol": -21.5}], "the_first_cluster's_B3LYP-D4_atoms_Å": "Cu 0.000 0.000 0.000; S -0.859 -1.967 0.967; S 0.672 -2.704 -0.192; O 0.194 -3.737 -1.105; O 1.791 -3.161 0.643; O 1.051 -1.452 -0.943; O 1.895 0.737 0.979; O 0.141 1.257 -1.625; O -1.283 1.253 0.888; H 2.180 0.059 1.645; H 2.611 0.708 0.287; H 0.958 1.137 -2.189; H 0.099 2.197 -1.335; H -1.095 1.341 1.861; H -1.121 2.159 0.527; O 2.632 -1.256 2.688; H 1.856 -1.177 3.290; H 2.400 -1.992 2.089; O 2.275 0.772 -3.125; H 2.513 1.417 -3.808; H 2.137 -0.102 -3.600; O 4.218 -2.253 -0.503; H 5.013 -2.569 -0.047; H 3.460 -2.604 0.011; O 1.350 3.133 2.017; H 1.685 2.271 1.644; H 2.129 3.617 2.331; O 1.918 -1.583 -4.304; H 2.549 -2.196 -3.857; H 1.018 -1.923 -4.075; O -0.245 3.548 -0.173; H -0.634 4.423 -0.315; H 0.383 3.631 0.585; O -0.482 1.673 3.431; H 0.206 2.315 3.127; H -1.059 2.159 4.039; O 0.236 -0.946 4.042; H -0.190 -1.411 3.298; H 0.008 0.000 3.887; O -0.607 -2.496 -3.617; H -0.428 -2.956 -2.776; H -1.082 -1.669 -3.364; O 3.849 0.504 -0.867; H 3.365 0.585 -1.720; H 4.032 -0.456 -0.764; O 3.690 -3.271 -3.026; H 4.524 -3.378 -3.508; H 3.947 -2.919 -2.142; O -1.890 -0.116 -2.967; H -2.207 0.344 -3.759; H -1.223 0.486 -2.570"}], "run_times": ["a search by a learned potential (OrbMol-v2, with a cheap continuum), with single points by B3LYP-D4 in C-PCM water in PySCF, 3 runs (3 to 19 atoms): 18 to 197 s each on 8 vCPUs (AMD EPYC, Intel Xeon).", "relaxation of the likeliest forms by B3LYP-D4 in C-PCM water, in PySCF (19 atoms): 597 s on 8 vCPUs (AMD EPYC).", "a search by a learned potential (OrbMol-v2, with a cheap continuum), with single points and forces by B3LYP-D4 in C-PCM water in PySCF (19 atoms): 230 s on 8 vCPUs (AMD EPYC).", "relaxation of the likeliest forms by B3LYP-D4 in C-PCM water, in PySCF, 2 runs (3 to 5 atoms): 17 to 62 s each on 4 vCPUs (AMD EPYC, Intel Xeon).", "vibrations by B3LYP-D4 in C-PCM water, in PySCF, 2 runs (3 to 5 atoms): 5 to 86 s each on 4 vCPUs (AMD EPYC, Intel Xeon).", "def2-TZVPD single points in PySCF, in four functionals in SMD water, and in ωB97M-V also in C-PCM and a vacuum, 10 runs (3 to 21 atoms): 11 to 1,094 s each on 4 vCPUs (AMD EPYC).", "vibrations by B3LYP-D4 in C-PCM water, in PySCF, 6 runs (12 to 21 atoms): 98 to 1,070 s each on 16 vCPUs (AMD EPYC, Intel Xeon).", "a search of outer waters by a learned potential (OrbMol-v2, with a cheap continuum), 8 runs (41 to 57 atoms): 370 to 1,164 s each on 32 vCPUs (AMD EPYC, Intel Xeon).", "relaxation with outer waters by B3LYP-D4 in C-PCM water, in PySCF, 7 runs (41 to 55 atoms): 394 to 1,739 s each on 16 vCPUs (AMD EPYC).", "vibrations with outer waters by B3LYP-D4 in C-PCM water, in PySCF, 15 runs (41 to 55 atoms): 1,477 to 2,680 s each on 32 vCPUs (AMD EPYC, Intel Xeon).", "def2-TZVPD single points in PySCF, in three functionals in SMD water, 6 runs (41 to 55 atoms): 516 to 1,498 s each on 16 vCPUs (AMD EPYC).", "a search by a learned potential (OrbMol-v2, with a cheap continuum), with single points and forces by B3LYP-D4 in C-PCM water in PySCF (21 atoms): 701 s on 16 vCPUs (Intel Xeon).", "relaxation of the likeliest forms by B3LYP-D4 in C-PCM water, in PySCF (21 atoms): 1,026 s on 16 vCPUs (Intel Xeon).", "def2-TZVPD single points in PySCF, in three functionals in SMD water, 2 runs (51 to 57 atoms): 1,239 to 1,663 s each on 32 vCPUs (Intel Xeon).", "relaxation with outer waters by B3LYP-D4 in C-PCM water, in PySCF (57 atoms): 1,160 s on 32 vCPUs (AMD EPYC)."]}